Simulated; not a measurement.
{"formula": "Ni3(BO3)2", "space_group": "Pnnm", "property": "relaxed structure and ground state", "method": {"name": "HSEsol", "program": "dft", "in_general": "The crystal is relaxed with density functional theory in a plane-wave PAW code, using HSEsol, a hybrid of PBEsol with a quarter of exact exchange at short range, with spin. DFT starts from a learned potential's guess (PET-MAD or PET-OMat) where that lies near the starting structure, and from the starting structure too where the guess goes far. A few collinear magnetic orders are tried wherever a moment survives, and the relaxation keeps the starting symmetry unless such an order lowers it. All this is at 0 K, for perfectly ordered crystals, without zero-point energy, spin–orbit coupling, a Hubbard U or long-range dispersion forces. Here r²SCAN relaxes each crystal first and searches its magnetic orders. HSEsol then relaxes it again on a coarser k-mesh, and its energy is corrected to the usual mesh by the change that r²SCAN shows between the two. In HSE06, where we tested it, that leaves an error of about 2 meV per atom in an insulator, and up to 20 in a metal. Where both functionals give a crystal no moments and a gap of over 0.15 eV, and r²SCAN shows that the coarser mesh displaces its structure, that is corrected in the same way.", "caveats": ["Elemental Ni's magnetic order and energy are in doubt, since its d orbitals have several states. In our tests in HSE06, a ferromagnet of lower symmetry lay 0.05 eV per atom below the cubic one that was compared.", "HSEsol keeps HSE06's screening length, which HSE06's authors chose partly by its agreement with 13 solids' measured band gaps, and this crystal may have been among them."]}, "notes": ["Elemental Ni's magnetic order and energy are in doubt, since its d orbitals have several states. In our tests in HSE06, a ferromagnet of lower symmetry lay 0.05 eV per atom below the cubic one that was compared."], "values": {"volume_Å3_per_atom": 8.81, "density_g_per_cm3": 5.03, "formation_energy_eV_per_atom": -1.996, "band_gap_eV": 4.73, "least_direct_gap_eV": 4.83, "magnetic_order": "antiferromagnetic", "net_spin_moment_μB_per_formula_unit": 0.0, "largest_atomic_spin_moment_μB": 1.71}, "structure": {"cell": {"a": 4.416, "b": 5.335, "c": 8.225}, "sites": [["Ni", "2a", 0, 0, 0], ["Ni", "4f", 0, 0.5, 0.1835], ["B", "4g", 0.4567, 0.2546, 0], ["O", "4g", 0.2457, 0.6749, 0], ["O", "8h", 0.2024, 0.7007, 0.3592]], "relaxed_in": "HSEsol", "starting_structure": "a measured one from the Crystallography Open Database", "before_relaxation": {"space_group": "Pnnm", "cell": {"a": 4.459, "b": 5.396, "c": 8.297}, "sites": [["Ni", "2a", 0, 0, 0], ["Ni", "4f", 0, 0.5, 0.1843], ["B", "4g", 0.4561, 0.2551, 0], ["O", "4g", 0.2489, 0.6757, 0], ["O", "8h", 0.2012, 0.7011, 0.3601]]}}, "measured": ["Measured at an unlisted temperature: a = 4.459 Å, b = 5.396 Å and c = 8.297 Å (Zeitschrift für Kristallographie 166, 129, 1984; COD 9011451). The relaxed volume is 2.9% smaller. In the measured cell, the relaxed fractional coordinates put every atom within 0.02 Å of its measured place."], "notes_on_the_results": {"notes": ["Relaxed Ni₃(BO₃)₂: space group Pnnm, 22 atoms in the primitive cell, 8.81 Å³ per atom, 5.03 g/cm³", "Neighbours: Ni1 has 6 O at 2.05 Å [NiO₆ octahedron, angles 69 to 111°]. Ni2 has 6 O (2 at 2.01, 2 at 2.08 and 2 at 2.10 Å) [NiO₆ octahedron, angles 82 to 104°]. B has 3 O (1 at 1.37 and 2 at 1.38 Å). O1 has 1 B at 1.37 Å and 3 Ni (1 at 2.05 and 2 at 2.08 Å). O2 has 1 B at 1.38 Å and 3 Ni (1 at 2.01, 1 at 2.05 and 1 at 2.10 Å). The shortest Ni–Ni distance is 3.02 Å.", "Formation energy: −1.996 eV per atom, from ferromagnetic fcc Ni (space group Fm-3m), α-rhombohedral B (space group R-3m) and O₂ molecules.", "Magnetism: antiferromagnetic, with no net moment. Spins are parallel out to 3.06 Å, and opposed in half of the Ni1–Ni2 pairs at 3.41 Å and in half of the Ni2–Ni2 pairs at 3.63 Å. The moments within atomic spheres, whose radii are about 0.4 of each atom's shortest bond and so grow with it, are Ni1 ±1.68; Ni2 ±1.71; O1 ±0.08; O2 ±0.10 and ±0.04 μB. r²SCAN searched the magnetic orders from 25 collinear starts, and its best with opposed spins was then relaxed in HSEsol, as were parallel spins. In HSEsol it lies 4.2 meV per Ni below them. In r²SCAN itself, the best order with opposed spins lies 8.9 meV per Ni below parallel spins.", "r²SCAN had relaxed the crystal to 9.03 Å³ per atom.", "Band gap (HSEsol): 4.73 eV, indirect. The least direct gap is 4.83 eV. That is in the zone of the magnetic cell, which is twice as large as the crystal's primitive cell and folds its bands. On this structure r²SCAN's gap is 2.51 eV, and its least direct gap is 2.58 eV."]}, "run_times": {"this_calculation": ["r²SCAN single point, 22 runs: from 12 s (22 atoms, 36 k-points, light settings) to 2.1 min (44 atoms, 16 k-points, spin-polarised, light settings) on 4 vCPUs (AMD EPYC), summing to 17 min.", "r²SCAN single point, 12 runs (spin-polarised): from 11 s (44 atoms, 16 k-points, light settings) to 46 s (44 atoms, 120 k-points) on 16 vCPUs, summing to 4.8 min.", "r²SCAN relaxation, 2 runs (spin-polarised): 82 s (22 atoms, 48 k-points, 5 steps) and 3.6 min (44 atoms, 120 k-points, 4 steps) on 16 vCPUs (Intel Xeon).", "HSEsol single point, 2 runs (44 atoms, 24 k-points, spin-polarised): 4.5 to 9.5 min each on 32 vCPUs (AMD EPYC).", "HSEsol single point, 2 runs (22 atoms, 48 k-points, spin-polarised): 2.4 to 4.3 min each on 16 vCPUs.", "PBEsol+U single point, 2 runs (spin-polarised): 19 s (22 atoms, 18 k-points) and 26 s (44 atoms, 9 k-points) on 4 vCPUs (Intel Xeon).", "HSEsol relaxation (44 atoms, 24 k-points, spin-polarised, 5 steps): 16 min on 32 vCPUs (AMD EPYC).", "HSEsol relaxation (22 atoms, 48 k-points, spin-polarised, 5 steps): 9.4 min on 16 vCPUs (AMD EPYC).", "r²SCAN single point with band energies, 2 runs (44 atoms, 120 k-points, spin-polarised): 88 s (bands at 69 k-points) and 97 s (bands at 39 k-points) on 16 vCPUs (AMD EPYC).", "HSEsol single point with band energies (44 atoms, 24 k-points, bands at 4 k-points, spin-polarised): 6.5 min on 32 vCPUs (AMD EPYC).", "Together these used 28 vCPU-hours."]}}